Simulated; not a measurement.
{"material": "an amorphous solid of 38.7% Si₃N₄, 61.3% AlN by moles", "nominal_atomic_percent": {"Al": 15.57, "N": 54.92, "Si": 29.51}, "how_its_cells_were_made": "The learned potential PET-MAD-S 1.6 cooled 6 melts of about 102 atoms (starting temperature 3800 to 4300 K) at 83 to 94 K/ps, with its pressure corrected to DFT's, to 45% of their starting temperature, and then to 300 K in a few ps. VASP, in r²SCAN+rVV10 without spin, then relaxed each glass's atoms and volume at 0 K. Springs kept the hot anions from pairing. So fast a quench leaves more disorder than a real glass has, and the composition may really crystallise or unmix.", "cell": "Number 6 of 6. One cell's values scatter about the glass's.", "atoms_in_the_cell": {"Al": 16, "N": 56, "Si": 30}, "structure": {"method": "A learned potential's quench, last relaxed in r²SCAN+rVV10 by our DFT code.", "cubic_cell_side_angstrom": 10.493, "positions_angstrom": {"Al": [[9.36, 6.64, 10.04], [3.12, 3.23, 4.06], [6.2, 5.96, 9.31], [10.43, 9.3, 1.19], [5.59, 2.88, 9.17], [4.08, 0.47, 1.9], [7.09, 5.43, 1.26], [4.93, 9.36, 9.88], [6.88, 4.08, 6.85], [0.49, 0.6, 5.15], [3.99, 4.02, 1.18], [7.61, 0.56, 10.26], [8.03, 4.7, 3.99], [7.72, 9.1, 8.07], [3.02, 6.06, 3.44], [9.62, 1.53, 2.1]], "N": [[1.48, 2.31, 3.94], [2.59, 7.7, 4.17], [0.12, 4.08, 5.91], [6.74, 7.38, 7.72], [2.25, 5.53, 7.22], [9.73, 4.3, 3.28], [0.22, 6.55, 5.64], [1.88, 6.92, 9.71], [6.84, 2.15, 10.17], [1.72, 1.67, 9.26], [5.66, 0.98, 2.57], [8.32, 4.22, 0.77], [1.24, 8.17, 1.84], [8.24, 0.45, 8.43], [6.89, 7.94, 4.87], [2.57, 4.85, 4.64], [4.34, 1.89, 4.92], [2.31, 0.26, 6.02], [7.92, 2.17, 6.55], [6.77, 9.41, 9.87], [4.48, 7.0, 6.02], [8.03, 5.43, 5.98], [5.42, 1.83, 7.66], [4.98, 4.22, 6.5], [0.07, 2.87, 1.09], [4.04, 0.21, 0.1], [2.84, 1.98, 1.52], [6.88, 4.3, 8.71], [0.48, 0.33, 1.97], [4.49, 3.61, 2.9], [0.14, 1.17, 6.93], [4.29, 7.86, 0.3], [4.07, 8.74, 8.36], [5.34, 5.31, 0.7], [9.3, 8.5, 0.05], [1.36, 4.17, 9.36], [4.48, 6.21, 8.47], [8.27, 0.51, 1.5], [7.48, 6.72, 10.45], [7.05, 3.03, 4.14], [10.0, 5.9, 8.29], [0.35, 9.29, 4.53], [7.43, 5.99, 2.94], [3.89, 3.1, 9.88], [4.75, 9.51, 4.8], [2.87, 5.77, 1.63], [2.82, 2.65, 7.18], [6.98, 8.72, 2.14], [4.87, 7.06, 3.11], [6.53, 9.92, 6.84], [7.41, 0.17, 4.32], [8.93, 8.27, 6.65], [9.42, 2.79, 9.02], [9.59, 1.74, 4.23], [0.01, 5.82, 0.83], [2.76, 10.41, 3.28]], "Si": [[4.42, 2.61, 6.53], [7.08, 10.46, 2.58], [6.64, 7.4, 3.25], [1.72, 1.25, 2.56], [3.48, 7.42, 9.35], [1.79, 1.24, 7.3], [3.97, 5.58, 6.89], [1.2, 5.71, 8.64], [2.6, 3.24, 8.75], [3.09, 1.53, 10.41], [4.2, 7.9, 4.59], [7.98, 1.74, 4.8], [10.25, 8.16, 5.61], [7.62, 8.37, 0.47], [3.55, 0.26, 4.88], [4.45, 6.62, 1.4], [7.62, 7.19, 6.24], [9.85, 4.4, 1.55], [9.69, 5.44, 6.63], [7.95, 3.38, 9.85], [5.06, 7.7, 7.48], [0.03, 3.24, 4.35], [5.55, 2.45, 3.49], [9.24, 1.67, 7.72], [1.41, 5.28, 5.73], [1.47, 6.68, 0.96], [6.84, 0.96, 7.41], [0.38, 2.86, 9.92], [1.67, 8.86, 3.37], [6.43, 9.58, 5.22]]}}, "density": {"method": "The volume that VASP's r²SCAN+rVV10 gave after the learned potential's quench.", "known_error": "It was 4% from the measured density (root mean square) in 45 oxide glasses and dense films.", "g_per_cm3": 2.96}, "thermal_conductivity": {"method": "Calculated by the harmonic theory of Allen and Feldman, in r²SCAN+rVV10 without spin, by our plane-wave PAW DFT code. That relaxed the cell's atoms again at its volume, to 0.003 eV/Å, and found its force constants by perturbation theory, at 500 eV and Γ. They were interpolated to 4×4×4 wavevectors, with the long-ranged forces of the Born charges. A mode's diffusivity sums its couplings to the others by the heat flux, and we gave that sum's delta function a Gaussian's standard deviation of 1.7 meV, which is four spacings of the lower half of the modes. The modes have Bose–Einstein statistics, and the structure is frozen at every temperature. Anharmonicity, the long free paths of sound waves, any electrons' heat and a film's interfaces are left out.", "known_error": "It usually reads low, and it failed its check on films. For about 55 bulk oxide glasses at room temperature, it gave a median 0.8 of the measured value, and 0.65 to 1.1 for eight in ten. About a quarter of those were measured as diffusivities, which we multiplied by our own heat capacities. For 19 oxide and nitride films the median was 0.8 too, but that range was 0.5 to 1.6, and it predicted the changes between one laboratory's films no better than assuming none. In–Zn and In–Ga–Zn oxides read 0.45 to 0.75, and no oxide of Hf or Zr could be checked. Other temperatures are nearly unchecked, and the cold values can be much lower still, as Si₃N₄'s was at 100 K.", "cautions": ["Some of these results are doubtful; see the notes after them."], "at_300_k_w_per_m_k": 1.36, "along_x_y_and_z_at_300_k_w_per_m_k": [1.46, 1.29, 1.31], "by_temperature_w_per_m_k": {"100 K": 0.496, "150 K": 0.804, "200 K": 1.04, "250 K": 1.22, "300 K": 1.36, "400 K": 1.54, "500 K": 1.65, "600 K": 1.72}, "notes_on_the_results": {"cautions": ["In this cell, halving or doubling the Gaussian changes the value at 100 K by 14%."]}}, "dielectric_response": {"method": "Perturbation theory in r²SCAN+rVV10 by our DFT code, on a shifted 2×2×2 mesh, with the ions' part from the harmonic modes at Γ. One soft mode can dominate that part in a cell.", "known_error": "These weren't themselves checked against measurements. In 356 oxide cells both constants were a median 2% above those of a method in VASP, whose static constant erred by about 25% against measured oxides. That one was 1.6 to 1.8 times too high for five of nine films with much La or Zr, and only 0.4 to 0.6 of the four highest measured constants, those of Nb₂O₅, SrTa₂O₆, LaLuO₃ and a bismuth borate.", "electronic_dielectric_constant": 4.08, "static_dielectric_constant": 9.34, "mean_born_charges_e": {"Al": 2.76, "N": -2.47, "Si": 3.15}}, "run_times": ["r²SCAN+rVV10 relaxation, perturbation theory with a field and Allen–Feldman sums in our DFT code (102 atoms): 310 s on 16 vCPUs (AMD EPYC)."]}